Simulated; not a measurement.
{"subject": "A step of wet etching: the Si–O bond of Si(OSiH₃)(OH)₂–OH, attacked in water by H₃PO₄ with H₃O⁺, with 3 further water molecules", "context": "The cluster is a free molecule that stands for one site of SiO₂, with no lattice to hold it. The etchant is met in hot phosphoric acid. Clusters and etchants are crossed systematically, so this needn't be a workable etch, and one step's rate isn't a film's etch rate.", "cluster_smiles": "O[Si:1](O)(O[SiH3])[OH:2]", "etchant_smiles": "[OH:3]P(O)(O)=O.[OH3+]", "numbered_atoms": "1 is the centre, 2 leaves it, and 3 or an atom like it attacks. Protons on N, O, S and halogens are free to move, so the names are of the starting forms.", "total_charge": 1, "method": {"search": "A learned potential (OrbMol-v2), with a correction for the solvent that we fitted to DFT, searched at random for the complexes, intermediates and saddles, with protons passing directly or by way of the other molecules. It kept only paths on which the named etchant breaks the named bond, though a water may bind the centre too, and which leave the cluster's other bonds whole. So an attack by another of the molecules, on another bond or on a capping group may be faster. Most of that search ran on a quicker network that we taught to copy the potential, which then refined the lowest. All structures are closed shells, so no path by way of radicals, or of the solid's own electrons and holes, was searched.", "structures_and_vibrations": "B3LYP-D4 in PySCF, in a C-PCM continuum of water with SMD's radii (but at least 2 Å for metals), then converged the lowest candidates, followed each saddle downhill to both its ends by relaxations in short steps, and gave the vibrations, by differences of its forces. Its basis is def2-SVP on H to F, and def2-TZVP on heavier atoms without the main groups' f functions, with diffuse functions on N, chalcogens and halogens. Every structure, vibration and energy here is from DFT or beyond. ", "energies": "Final energies are single points by PySCF, in the def2-TZVPD basis with density fitting, in SMD's continuum of water at 25 °C, with SMD18's radii for Br and I and at least 2 Å for each metal. Elements past Kr have def2's scalar-relativistic core potentials, and there is no other relativity, no spin–orbit coupling and no counterpoise correction. The second continuum is C-PCM, with 1.2 times the van der Waals radii (1.32 Å for H, and at least 2.4 Å for metals) and no surface tensions. The values in a vacuum are on the same structures. There most ions with two or more negative charges don't bind their last electrons, which only the basis holds in. CCSD(T) is a composite estimate of its basis limit in a vacuum, with ωB97M-V's solvation energy added: Hartree–Fock in quadruple zeta, MP2's correlation extrapolated from triple and quadruple zeta (both by PySCF), and Psi4's DLPNO-CCSD(T) less its local MP2 in triple zeta, with its normal cut-offs, but for a tight one on pairs and looser ones on triples. The bases are jun-cc-pV(n+d)Z for H, B to F and Al to Cl, cc-pwCVnZ for the d block, and aug-cc-pwCVnZ less its highest diffuse shell for the heavier p block, with core potentials from Cu on. The d block's outer cores and the heavier p block's d shells are correlated, and other cores are frozen. On 14 small reactions of ours, the local approximation was 0.014 eV (0.6% of their mean size) from canonical CCSD(T) on average, and at most 0.04 eV (3%), and bound every complex a little too weakly.", "charges_and_bond_orders": "Charges, Wiberg's bond orders (both in intrinsic atomic orbitals) and frontier levels are ωB97M-V's in SMD. Atoms are numbered by their lines in that point's own structure, and angles are in degrees.", "free_energies": "A free energy adds to each method's energy the zero-point and thermal terms of a rigid rotor and harmonic oscillator, with Grimme's free-rotor entropy for soft modes, at 1 mol/L. Each state is the lowest arrangement that was found for it, with no symmetry number or entropy of conformers, so values are for one bond. Changes of conformer and of hydrogen bonds, the moves of protons away from an intermediate's centre or within the reactants' and products' complexes, and a metal's uptake of water are all taken to be fast.", "barriers_and_rates": "The barrier is the largest rise in free energy along the path, from the separate reactants, their complex, or any intermediate that is reached before that rise's top. B3LYP-D4, with estimated thermal terms, judges which minima off the path are so reached. But where such a minimum seemed deep enough to raise the barrier, and its way in lay within about 30 kJ/mol of that top, ωB97M-V at 25 °C settles it for all methods. Every method's barrier is along the path that is lowest by ωB97M-V, which needn't be its own lowest. Rates are Eyring's, with no tunnelling or recrossing. The continuum is that of pure water at 25 °C at every temperature, which is a rough stand-in for a hot or concentrated bath, and its own entropy is counted in the energy. Bringing molecules together costs a gas's entropy here, so a barrier from the separate reactants probably grows too fast with temperature, by roughly 15 kJ/mol in 100 K, and these rates give no reliable activation energy."}, "known_errors": "These calculations missed their check against measurements, in every method. On 31 measured rates of molecules in water, ωB97M-V's barriers are 13 kJ/mol (17%) off on average, which is over a hundredfold in rate. It orders 49 of 53 clearly different pairs of molecules' rates rightly, but its differences are about as far off as the measured ones are large. Against 19 etch rates of Si, Ge and their compounds, each taken as one site's barrier, it's 27 kJ/mol (30%) off, and orders only 16 of 21 clear pairs rightly, so it doesn't predict selectivities. Its 22 activation energies are 30 kJ/mol (51%) too low on average. No molecule tested an oxidation, fluoride's attack on Si, or any bond of Si or Ge but Si–O, and nothing tested HfO₂, ZrO₂, a low-k film or any III–V compound but AlN. For Si–O bonds, ωB97M-V's barriers are 13 kJ/mol (19%) too high on average for four methylsiloxanes with H₃O⁺ and OH⁻, but 30 (30%) too low against six etch rates of silica. In our own tests, three new searches in place of the one, with an earlier and less thorough way of following them up, moved 102 barriers by 4 kJ/mol (6%) on average, 13 of them by over 10, and by at most 26. Converging and vibrating the structures again in a triple-zeta basis on every atom moved 21 smaller cases' barriers by 1.2 kJ/mol (1.4%) on average, and by at most 4. The forces leave out the grid's response. Adding it, on a finer grid, moved 34 structures' free energies by 0.3 kJ/mol on average (0.4% of a typical barrier), and by at most 3.", "separate_reactants": {"about": "The zero of every level is the cluster alone at 1 mol/L, and the etchant together with its waters at 1 mol/L, each in the continuum. That leaves out the coming together of H₃PO₄ and H₃O⁺ from a dilute bath, whose free energy is +10 kJ/mol by ωB97M-V at 1 mol/L, from three waters round each. The etchant's waters are arranged as in a further search, for forms with fewer hydrogen bonds, whose softer vibrations lower the free energy. ", "cluster": {"centre": "Si2", "centre's_charge": 1.97, "centre's_neighbours": [{"atoms": "Si2–O4", "group": "OH, which leaves", "length_ang": 1.633, "bond_order": 0.75, "charge": -0.91, "hydrogen_bonds_accepted": 0}, {"atoms": "Si2–O1", "group": "OH", "length_ang": 1.633, "bond_order": 0.75, "charge": -0.91, "hydrogen_bonds_accepted": 0, "angle_from_the_leaving_atom": 102}, {"atoms": "Si2–O3", "group": "OH", "length_ang": 1.638, "bond_order": 0.75, "charge": -0.92, "hydrogen_bonds_accepted": 0, "angle_from_the_leaving_atom": 113}, {"atoms": "Si2–O5", "group": "O(Si)", "length_ang": 1.618, "bond_order": 0.72, "charge": -1.03, "hydrogen_bonds_accepted": 0, "angle_from_the_leaving_atom": 112}], "highest_filled_eV": -11.136, "lowest_empty_eV": 0.59}, "etchant_with_its_waters": {"molecules": "H₄PO₄⁺ + 4 H₂O", "highest_filled_eV": -12.009, "imaginary_modes_counted_as_real_per_cm": ["22i"]}}, "mechanism": "associative: the centre takes a new group, and the bond breaks afterwards", "lowest_path_found": [{"point": "the reactants' complex", "molecules": "Si₂H₆O₄ + H₃PO₄ + H₃O⁺ + 3 H₂O", "free_energy_at_25_C_kJ_per_mol": {"ωB97M-V": 30.4, "PBE0-D3(BJ)": 21.9, "r²SCAN-D4": 23.5, "LC-ωPBE-D3(BJ)": 33.5, "ωB97M-V in C-PCM": 42.0}, "energy_without_thermal_terms_by_ωB97M-V_kJ_per_mol": -63.8, "centre": "Si2", "centre's_charge": 1.95, "centre's_neighbours": [{"atoms": "Si2–O6", "group": "OH, which leaves", "length_ang": 1.621, "bond_order": 0.78, "charge": -0.93, "hydrogen_bonds_accepted": 0}, {"atoms": "Si2–O1", "group": "OH", "length_ang": 1.625, "bond_order": 0.78, "charge": -0.93, "hydrogen_bonds_accepted": 0, "angle_from_the_leaving_atom": 115}, {"atoms": "Si2–O3", "group": "OH", "length_ang": 1.67, "bond_order": 0.66, "charge": -0.85, "hydrogen_bonds_accepted": 2, "angle_from_the_leaving_atom": 105}, {"atoms": "Si2–O4", "group": "O(Si)", "length_ang": 1.612, "bond_order": 0.75, "charge": -1.02, "hydrogen_bonds_accepted": 0, "angle_from_the_leaving_atom": 110}]}, {"point": "saddle 1", "what": "Between the two ends of its descents, Si2–O11 forms, H23 moves from O9 to O13 and H24 moves from O15 to O3.", "unstable_mode_per_cm": "104i", "that_mode_mostly_changes": ["Si2–O11"], "free_energy_at_25_C_kJ_per_mol": {"ωB97M-V": 73.4, "PBE0-D3(BJ)": 72.2, "r²SCAN-D4": 70.2, "LC-ωPBE-D3(BJ)": 73.7, "ωB97M-V in C-PCM": 83.6}, "energy_without_thermal_terms_by_ωB97M-V_kJ_per_mol": -16.2, "centre": "Si2", "centre's_charge": 1.9, "centre's_neighbours": [{"atoms": "Si2–O6", "group": "OH, which leaves", "length_ang": 1.676, "bond_order": 0.67, "charge": -0.85, "hydrogen_bonds_accepted": 2}, {"atoms": "Si2–O1", "group": "OH", "length_ang": 1.641, "bond_order": 0.77, "charge": -0.9, "hydrogen_bonds_accepted": 0, "angle_from_the_leaving_atom": 117}, {"atoms": "Si2–O3", "group": "OH", "length_ang": 1.713, "bond_order": 0.59, "charge": -0.84, "hydrogen_bonds_accepted": 1, "angle_from_the_leaving_atom": 99}, {"atoms": "Si2–O4", "group": "O(Si)", "length_ang": 1.627, "bond_order": 0.72, "charge": -1.01, "hydrogen_bonds_accepted": 0, "angle_from_the_leaving_atom": 116}, {"atoms": "Si2–O11", "group": "O(P)", "length_ang": 2.157, "bond_order": 0.26, "charge": -0.98, "hydrogen_bonds_accepted": 0, "angle_from_the_leaving_atom": 83}], "other_changing_bonds": [{"atoms": "O3–H24", "length_ang": 1.426, "bond_order": 0.24}, {"atoms": "O9–H23", "length_ang": 1.034, "bond_order": 0.64}, {"atoms": "O13–H23", "length_ang": 1.517, "bond_order": 0.19}, {"atoms": "O15–H24", "length_ang": 1.061, "bond_order": 0.59}], "other_imaginary_modes_counted_as_real_per_cm": ["25i"]}, {"point": "intermediate 1", "what": "an adduct", "molecules": "Si₂H₉PO₈ + H₃O⁺ + 3 H₂O", "free_energy_at_25_C_kJ_per_mol": {"ωB97M-V": 52.3, "PBE0-D3(BJ)": 49.9, "r²SCAN-D4": 49.3, "LC-ωPBE-D3(BJ)": 52.4, "ωB97M-V in C-PCM": 59.0}, "energy_without_thermal_terms_by_ωB97M-V_kJ_per_mol": -42.0, "note": "It's the same molecule as intermediate 2, but for its conformer and any protons away from the centre, with a like group named as the one that leaves. So no saddle need be crossed between them.", "centre": "Si2", "centre's_charge": 1.89, "centre's_neighbours": [{"atoms": "Si2–O6", "group": "OH, which leaves", "length_ang": 1.659, "bond_order": 0.71, "charge": -0.87, "hydrogen_bonds_accepted": 1}, {"atoms": "Si2–O1", "group": "OH", "length_ang": 1.663, "bond_order": 0.71, "charge": -0.88, "hydrogen_bonds_accepted": 1, "angle_from_the_leaving_atom": 120}, {"atoms": "Si2–O3", "group": "OH₂", "length_ang": 1.944, "bond_order": 0.38, "charge": -0.7, "hydrogen_bonds_accepted": 0, "angle_from_the_leaving_atom": 88}, {"atoms": "Si2–O4", "group": "O(Si)", "length_ang": 1.639, "bond_order": 0.7, "charge": -1.02, "hydrogen_bonds_accepted": 0, "angle_from_the_leaving_atom": 120}, {"atoms": "Si2–O7", "group": "O(P)", "length_ang": 1.76, "bond_order": 0.52, "charge": -0.97, "hydrogen_bonds_accepted": 0, "angle_from_the_leaving_atom": 91}], "imaginary_modes_counted_as_real_per_cm": ["6i"]}, {"point": "intermediate 2", "what": "an adduct", "molecules": "Si₂H₁₀PO₈⁺ + 4 H₂O", "free_energy_at_25_C_kJ_per_mol": {"ωB97M-V": 53.9, "PBE0-D3(BJ)": 51.5, "r²SCAN-D4": 51.3, "LC-ωPBE-D3(BJ)": 54.2, "ωB97M-V in C-PCM": 55.4}, "energy_without_thermal_terms_by_ωB97M-V_kJ_per_mol": -39.3, "note": "It's the same molecule as intermediate 1, but for its conformer and any protons away from the centre, with a like group named as the one that leaves. So no saddle need be crossed between them.", "centre": "Si2", "centre's_charge": 1.89, "centre's_neighbours": [{"atoms": "Si2–O6", "group": "OH₂, which leaves", "length_ang": 1.899, "bond_order": 0.41, "charge": -0.7, "hydrogen_bonds_accepted": 0}, {"atoms": "Si2–O1", "group": "OH", "length_ang": 1.667, "bond_order": 0.7, "charge": -0.86, "hydrogen_bonds_accepted": 1, "angle_from_the_leaving_atom": 91}, {"atoms": "Si2–O3", "group": "OH", "length_ang": 1.66, "bond_order": 0.71, "charge": -0.87, "hydrogen_bonds_accepted": 1, "angle_from_the_leaving_atom": 88}, {"atoms": "Si2–O4", "group": "O(Si)", "length_ang": 1.631, "bond_order": 0.72, "charge": -1.02, "hydrogen_bonds_accepted": 0, "angle_from_the_leaving_atom": 88}, {"atoms": "Si2–O11", "group": "O(P)", "length_ang": 1.795, "bond_order": 0.48, "charge": -0.96, "hydrogen_bonds_accepted": 0, "angle_from_the_leaving_atom": 178}]}, {"point": "saddle 2", "what": "Between the two ends of its descents, Si2–O6 breaks.", "unstable_mode_per_cm": "85i", "that_mode_mostly_changes": ["Si2–O6"], "free_energy_at_25_C_kJ_per_mol": {"ωB97M-V": 58.6, "PBE0-D3(BJ)": 59.5, "r²SCAN-D4": 59.3, "LC-ωPBE-D3(BJ)": 63.7, "ωB97M-V in C-PCM": 62.3}, "energy_without_thermal_terms_by_ωB97M-V_kJ_per_mol": -35.2, "centre": "Si2", "centre's_charge": 1.92, "centre's_neighbours": [{"atoms": "Si2–O6", "group": "OH₂, which leaves", "length_ang": 2.323, "bond_order": 0.2, "charge": -0.73, "hydrogen_bonds_accepted": 0}, {"atoms": "Si2–O1", "group": "OH", "length_ang": 1.635, "bond_order": 0.75, "charge": -0.86, "hydrogen_bonds_accepted": 1, "angle_from_the_leaving_atom": 85}, {"atoms": "Si2–O3", "group": "OH", "length_ang": 1.643, "bond_order": 0.74, "charge": -0.88, "hydrogen_bonds_accepted": 1, "angle_from_the_leaving_atom": 81}, {"atoms": "Si2–O4", "group": "O(Si)", "length_ang": 1.617, "bond_order": 0.74, "charge": -1.01, "hydrogen_bonds_accepted": 0, "angle_from_the_leaving_atom": 82}, {"atoms": "Si2–O11", "group": "O(P)", "length_ang": 1.709, "bond_order": 0.57, "charge": -0.97, "hydrogen_bonds_accepted": 0, "angle_from_the_leaving_atom": 177}]}, {"point": "the products' complex", "molecules": "Si₂H₇PO₇ + H₃O⁺ + 4 H₂O", "free_energy_at_25_C_kJ_per_mol": {"ωB97M-V": 32.6, "PBE0-D3(BJ)": 22.6, "r²SCAN-D4": 24.9, "LC-ωPBE-D3(BJ)": 35.9, "ωB97M-V in C-PCM": 39.1}, "energy_without_thermal_terms_by_ωB97M-V_kJ_per_mol": -66.3, "centre": "Si2", "centre's_charge": 1.96, "centre's_neighbours": [{"atoms": "Si2–O6", "group": "OH₃, which leaves", "length_ang": 3.666, "bond_order": 0, "charge": -0.58, "hydrogen_bonds_accepted": 0}, {"atoms": "Si2–O1", "group": "OH", "length_ang": 1.617, "bond_order": 0.8, "charge": -0.92, "hydrogen_bonds_accepted": 0}, {"atoms": "Si2–O3", "group": "OH", "length_ang": 1.63, "bond_order": 0.75, "charge": -0.89, "hydrogen_bonds_accepted": 1}, {"atoms": "Si2–O4", "group": "O(Si)", "length_ang": 1.603, "bond_order": 0.76, "charge": -1.01, "hydrogen_bonds_accepted": 0}, {"atoms": "Si2–O11", "group": "O(P)", "length_ang": 1.664, "bond_order": 0.63, "charge": -0.97, "hydrogen_bonds_accepted": 0}]}], "barrier": {"at_25_C_kJ_per_mol": {"ωB97M-V": 73.4, "PBE0-D3(BJ)": 72.2, "r²SCAN-D4": 70.2, "LC-ωPBE-D3(BJ)": 73.7, "ωB97M-V in C-PCM": 83.6}, "range_over_the_methods_kJ_per_mol": 13.4, "that_range_as_percent_of_ωB97M-V's_barrier": 18, "by_ωB97M-V_it_runs": "from the separate reactants to saddle 1", "its_parts_by_ωB97M-V_kJ_per_mol": {"energy_in_a_vacuum": 11.7, "the_continuum": -28.0, "zero_point_energy": 21.2, "thermal_enthalpy": -8.1, "minus_T_times_entropy": 76.5}, "the_same_rise_by_the_structures'_B3LYP-D4_kJ_per_mol": 71.9}, "rates": [{"celsius": 25, "barrier_by_ωB97M-V_kJ_per_mol": 73.4, "log10_of_the_rate_per_second_with_1_mol_per_L_of_etchant_with_its_parts_together": {"ωB97M-V": -0.1, "PBE0-D3(BJ)": 0.2, "r²SCAN-D4": 0.5, "LC-ωPBE-D3(BJ)": -0.1, "ωB97M-V in C-PCM": -1.9}}, {"celsius": 80, "barrier_by_ωB97M-V_kJ_per_mol": 86.8, "log10_of_the_rate_per_second_with_1_mol_per_L_of_etchant_with_its_parts_together": {"ωB97M-V": 0.0, "PBE0-D3(BJ)": 0.2, "r²SCAN-D4": 0.5, "LC-ωPBE-D3(BJ)": 0.0, "ωB97M-V in C-PCM": -1.5}}, {"celsius": 160, "barrier_by_ωB97M-V_kJ_per_mol": 106.3, "log10_of_the_rate_per_second_with_1_mol_per_L_of_etchant_with_its_parts_together": {"ωB97M-V": 0.1, "PBE0-D3(BJ)": 0.3, "r²SCAN-D4": 0.5, "LC-ωPBE-D3(BJ)": 0.1, "ωB97M-V in C-PCM": -1.1}}], "another_path": {"mechanism": "associative: the centre takes a new group, and the bond breaks afterwards", "points": ["the reactants' complex", {"point": "saddle 3", "what": "Between the two ends of its descents, Si2–O11 forms, H25 moves from O15 to O6 and H32 moves from O12 to O15.", "unstable_mode_per_cm": "101i", "that_mode_mostly_changes": ["Si2–O11"], "free_energy_at_25_C_kJ_per_mol": {"ωB97M-V": 74.4, "PBE0-D3(BJ)": 71.6, "r²SCAN-D4": 69.1, "LC-ωPBE-D3(BJ)": 76.5, "ωB97M-V in C-PCM": 83.2}, "energy_without_thermal_terms_by_ωB97M-V_kJ_per_mol": -24.9, "centre": "Si2", "centre's_charge": 1.9, "centre's_neighbours": [{"atoms": "Si2–O6", "group": "OH, which leaves", "length_ang": 1.714, "bond_order": 0.6, "charge": -0.85, "hydrogen_bonds_accepted": 1}, {"atoms": "Si2–O1", "group": "OH", "length_ang": 1.676, "bond_order": 0.66, "charge": -0.85, "hydrogen_bonds_accepted": 2, "angle_from_the_leaving_atom": 94}, {"atoms": "Si2–O3", "group": "OH", "length_ang": 1.644, "bond_order": 0.76, "charge": -0.9, "hydrogen_bonds_accepted": 0, "angle_from_the_leaving_atom": 96}, {"atoms": "Si2–O4", "group": "O(Si)", "length_ang": 1.628, "bond_order": 0.73, "charge": -1.01, "hydrogen_bonds_accepted": 0, "angle_from_the_leaving_atom": 99}, {"atoms": "Si2–O11", "group": "O(P)", "length_ang": 2.144, "bond_order": 0.27, "charge": -0.97, "hydrogen_bonds_accepted": 0, "angle_from_the_leaving_atom": 177}], "other_changing_bonds": [{"atoms": "O6–H25", "length_ang": 1.48, "bond_order": 0.21}, {"atoms": "O12–H32", "length_ang": 1.433, "bond_order": 0.25}, {"atoms": "O15–H25", "length_ang": 1.045, "bond_order": 0.62}, {"atoms": "O15–H32", "length_ang": 1.064, "bond_order": 0.58}]}, "intermediate 2", "saddle 2", "the products' complex"], "barrier_at_25_C_kJ_per_mol": {"ωB97M-V": 74.4, "PBE0-D3(BJ)": 71.6, "r²SCAN-D4": 69.1, "LC-ωPBE-D3(BJ)": 76.5, "ωB97M-V in C-PCM": 83.2}}, "a_third_path": {"mechanism": "associative: the centre takes a new group, and the bond breaks afterwards", "points": ["the reactants' complex", {"point": "saddle 4", "what": "Between the two ends of its descents, Si2–O11 forms and H32 moves from O12 to O15.", "unstable_mode_per_cm": "103i", "that_mode_mostly_changes": ["Si2–O11"], "free_energy_at_25_C_kJ_per_mol": {"ωB97M-V": 74.4, "PBE0-D3(BJ)": 71.6, "r²SCAN-D4": 69.1, "LC-ωPBE-D3(BJ)": 76.3, "ωB97M-V in C-PCM": 83.6}, "energy_without_thermal_terms_by_ωB97M-V_kJ_per_mol": -25.6, "centre": "Si2", "centre's_charge": 1.9, "centre's_neighbours": [{"atoms": "Si2–O6", "group": "OH, which leaves", "length_ang": 1.715, "bond_order": 0.6, "charge": -0.85, "hydrogen_bonds_accepted": 1}, {"atoms": "Si2–O1", "group": "OH", "length_ang": 1.676, "bond_order": 0.66, "charge": -0.85, "hydrogen_bonds_accepted": 2, "angle_from_the_leaving_atom": 94}, {"atoms": "Si2–O3", "group": "OH", "length_ang": 1.645, "bond_order": 0.76, "charge": -0.9, "hydrogen_bonds_accepted": 0, "angle_from_the_leaving_atom": 96}, {"atoms": "Si2–O4", "group": "O(Si)", "length_ang": 1.629, "bond_order": 0.73, "charge": -1.01, "hydrogen_bonds_accepted": 0, "angle_from_the_leaving_atom": 99}, {"atoms": "Si2–O11", "group": "O(P)", "length_ang": 2.139, "bond_order": 0.27, "charge": -0.97, "hydrogen_bonds_accepted": 0, "angle_from_the_leaving_atom": 177}], "other_changing_bonds": [{"atoms": "O12–H32", "length_ang": 1.431, "bond_order": 0.25}, {"atoms": "O15–H32", "length_ang": 1.065, "bond_order": 0.58}]}, {"point": "intermediate 3", "what": "an adduct", "molecules": "Si₂H₉PO₈ + H₃O⁺ + 3 H₂O", "free_energy_at_25_C_kJ_per_mol": {"ωB97M-V": 61.1, "PBE0-D3(BJ)": 55.2, "r²SCAN-D4": 53.0, "LC-ωPBE-D3(BJ)": 59.6, "ωB97M-V in C-PCM": 65.7}, "energy_without_thermal_terms_by_ωB97M-V_kJ_per_mol": -31.5, "centre": "Si2", "centre's_charge": 1.88, "centre's_neighbours": [{"atoms": "Si2–O6", "group": "OH, which leaves", "length_ang": 1.771, "bond_order": 0.54, "charge": -0.84, "hydrogen_bonds_accepted": 1}, {"atoms": "Si2–O1", "group": "OH", "length_ang": 1.681, "bond_order": 0.68, "charge": -0.87, "hydrogen_bonds_accepted": 1, "angle_from_the_leaving_atom": 94}, {"atoms": "Si2–O3", "group": "OH", "length_ang": 1.676, "bond_order": 0.68, "charge": -0.87, "hydrogen_bonds_accepted": 1, "angle_from_the_leaving_atom": 90}, {"atoms": "Si2–O4", "group": "O(Si)", "length_ang": 1.643, "bond_order": 0.7, "charge": -1.02, "hydrogen_bonds_accepted": 0, "angle_from_the_leaving_atom": 94}, {"atoms": "Si2–O11", "group": "O(P)", "length_ang": 1.873, "bond_order": 0.42, "charge": -0.96, "hydrogen_bonds_accepted": 0, "angle_from_the_leaving_atom": 176}]}, {"point": "saddle 5", "what": "Between the two ends of its descents, H25 moves from O15 to O6.", "unstable_mode_per_cm": "338i", "that_mode_mostly_changes": ["O6–H25", "O15–H25"], "free_energy_at_25_C_kJ_per_mol": {"ωB97M-V": 58.3, "PBE0-D3(BJ)": 51.8, "r²SCAN-D4": 49.4, "LC-ωPBE-D3(BJ)": 56.1, "ωB97M-V in C-PCM": 62.0}, "energy_without_thermal_terms_by_ωB97M-V_kJ_per_mol": -30.7, "note": "By ωB97M-V, with the thermal terms, it lies under a neighbouring minimum, and so is no barrier from that side.", "centre": "Si2", "centre's_charge": 1.88, "centre's_neighbours": [{"atoms": "Si2–O6", "group": "OH, which leaves", "length_ang": 1.792, "bond_order": 0.51, "charge": -0.8, "hydrogen_bonds_accepted": 1}, {"atoms": "Si2–O1", "group": "OH", "length_ang": 1.679, "bond_order": 0.68, "charge": -0.86, "hydrogen_bonds_accepted": 1, "angle_from_the_leaving_atom": 93}, {"atoms": "Si2–O3", "group": "OH", "length_ang": 1.673, "bond_order": 0.69, "charge": -0.87, "hydrogen_bonds_accepted": 1, "angle_from_the_leaving_atom": 90}, {"atoms": "Si2–O4", "group": "O(Si)", "length_ang": 1.641, "bond_order": 0.71, "charge": -1.02, "hydrogen_bonds_accepted": 0, "angle_from_the_leaving_atom": 93}, {"atoms": "Si2–O11", "group": "O(P)", "length_ang": 1.853, "bond_order": 0.44, "charge": -0.96, "hydrogen_bonds_accepted": 0, "angle_from_the_leaving_atom": 176}], "other_changing_bonds": [{"atoms": "O6–H25", "length_ang": 1.284, "bond_order": 0.35}, {"atoms": "O15–H25", "length_ang": 1.146, "bond_order": 0.48}], "other_imaginary_modes_counted_as_real_per_cm": ["46i"]}, "intermediate 2", "saddle 2", "the products' complex"], "barrier_at_25_C_kJ_per_mol": {"ωB97M-V": 74.4, "PBE0-D3(BJ)": 71.6, "r²SCAN-D4": 69.1, "LC-ωPBE-D3(BJ)": 76.3, "ωB97M-V in C-PCM": 83.6}}, "net_reaction": {"about": "That bond's reaction with the neutral reagent, between separate molecules in the continuum with no explicit water, each at 1 mol/L but for water, which is pure. Against eight measured equilibria, ωB97M-V's net reactions are 28 kJ/mol (109%) too favourable for the four in which HF replaces a borate's OH, and 6 (47%) off on average for the rest.", "smiles": "O=P(O)(O)O + O[Si](O)(O)O[SiH3] >> O + O=P(O)(O)O[Si](O)(O)O[SiH3]", "free_energy_at_25_C_kJ_per_mol": {"ωB97M-V": 7.8, "PBE0-D3(BJ)": 7.1, "r²SCAN-D4": 9.9, "LC-ωPBE-D3(BJ)": 3.9, "CCSD(T)": 7.2, "ωB97M-V in C-PCM": 10.6}, "energy_without_thermal_terms_by_ωB97M-V_kJ_per_mol": -14.7}, "starts_in_the_search": 9383, "series": ["Si–OH, with OH or OSiH₃ on the centre, in which what changes is the number of OSiH₃ groups on the centre", "Si(OSiH₃)(OH)₂–OH with each etchant"], "structures_ang": {"the separate cluster": ["O -1.291 1.929 0.038", "Si -0.788 0.436 0.470", "O 0.247 0.451 1.739", "O -2.203 -0.311 0.795", "O 0.019 -0.307 -0.720", "Si 1.414 -0.958 -1.309", "H -0.630 2.605 -0.171", "H -0.037 0.858 2.571", "H -2.192 -1.245 1.052", "H 2.207 0.100 -1.977", "H 2.203 -1.549 -0.201", "H 1.050 -2.008 -2.287"], "the reactants' complex": ["O -1.295 2.251 1.534", "Si -1.733 0.949 0.668", "O -0.967 0.956 -0.817", "O -3.330 1.019 0.458", "Si -4.766 1.775 0.762", "O -1.333 -0.473 1.334", "O 2.914 0.690 1.400", "P 2.285 -0.244 0.325", "O 3.550 -0.954 -0.248", "O 1.712 0.638 -0.847", "O 1.238 -1.179 0.860", "O 0.482 -2.877 -0.956", "O -1.118 -1.441 -2.285", "O 2.924 -2.866 -1.990", "O 1.266 2.362 2.541", "H -0.374 2.313 1.886", "H -1.117 1.721 -1.397", "H -5.804 1.105 -0.052", "H -5.095 1.659 2.202", "H -4.667 3.204 0.384", "H -0.396 -0.775 1.242", "H 0.720 -2.277 -0.171", "H 3.370 -1.678 -0.921", "H 0.721 0.749 -0.865", "H 1.211 2.188 3.496", "H 1.350 -2.973 -1.456", "H -0.168 -2.313 -1.549", "H -1.093 -0.559 -1.847", "H -0.830 -1.286 -3.198", "H 3.020 -2.603 -2.921", "H 3.431 -3.691 -1.898", "H 2.281 1.339 1.856", "H 1.609 3.269 2.470"], "saddle 1": ["O 2.570 -0.646 -0.931", "Si 0.936 -0.501 -0.885", "O 0.657 -0.896 -2.528", "O -0.026 -1.678 -0.304", "Si -0.586 -2.277 1.129", "O 0.304 1.051 -0.883", "O 2.127 0.134 3.616", "P 1.465 0.827 2.364", "O 0.113 1.416 2.871", "O 2.490 1.968 2.102", "O 1.278 -0.099 1.208", "O 2.061 3.096 -0.150", "O -1.603 1.683 1.006", "O -3.145 -0.698 -1.478", "O -1.599 -1.625 -3.273", "H 3.022 -0.458 -0.096", "H 1.196 -0.461 -3.206", "H -1.501 -3.387 0.766", "H 0.514 -2.817 1.960", "H -1.350 -1.260 1.884", "H -0.069 1.309 -1.742", "H 1.622 -0.610 3.991", "H -0.624 1.519 2.154", "H -0.621 -1.333 -2.983", "H 1.598 3.944 -0.063", "H 2.351 2.475 1.214", "H 1.392 2.464 -0.503", "H -1.008 1.460 0.252", "H -2.264 0.973 1.025", "H -3.961 -0.317 -1.841", "H -3.441 -1.370 -0.843", "H -2.260 -1.287 -2.550", "H -1.638 -2.598 -3.285"], "intermediate 1": ["O 1.904 0.215 1.551", "Si 0.844 0.863 0.446", "O 1.709 2.596 0.622", "O 1.274 0.962 -1.132", "Si 1.186 -0.049 -2.437", "O -0.559 1.577 0.970", "O 0.032 -0.685 0.245", "P -0.071 -2.038 0.978", "O -0.984 -1.832 2.241", "O -0.549 -3.133 0.081", "O 1.350 -2.407 1.554", "O 3.888 2.863 -0.758", "O -2.685 0.054 1.649", "O -2.226 -2.538 -1.704", "O -3.763 -0.870 -0.670", "H 2.618 0.764 1.905", "H 1.846 2.977 1.506", "H -0.224 -0.340 -2.789", "H 1.900 -1.318 -2.164", "H 1.840 0.657 -3.563", "H -1.995 0.731 1.426", "H -0.556 2.535 1.111", "H 1.842 -1.576 1.778", "H -1.520 -2.804 -0.987", "H 3.704 2.729 -1.702", "H 4.292 3.744 -0.705", "H 2.564 2.732 0.088", "H -3.260 0.450 2.322", "H -1.723 -1.153 2.106", "H -1.752 -2.090 -2.429", "H -2.884 -1.828 -1.261", "H -3.413 -0.528 0.195", "H -4.629 -1.261 -0.472"], "intermediate 2": ["O 1.262 -0.247 0.401", "Si -0.049 0.694 0.814", "O -1.440 -0.006 1.392", "O 0.079 2.318 0.726", "Si -0.132 3.522 -0.385", "O 0.564 0.796 2.609", "O 0.908 -0.986 -2.058", "P -0.537 -0.381 -2.070", "O -0.766 0.344 -3.402", "O -1.607 -1.497 -2.058", "O -0.673 0.542 -0.861", "O 0.271 -3.329 1.737", "O -1.997 -2.422 0.294", "O 0.916 2.007 -4.261", "O 0.875 -1.497 3.650", "H 1.906 -0.497 1.079", "H -1.567 0.001 2.353", "H 0.798 3.339 -1.524", "H -1.529 3.541 -0.878", "H 0.174 4.796 0.303", "H 1.293 1.410 2.798", "H 1.319 -0.855 -1.151", "H -0.048 1.027 -3.732", "H -1.801 -1.932 -1.143", "H 0.746 -0.107 3.084", "H -0.520 -3.088 1.207", "H 0.990 -3.400 1.090", "H -1.974 -1.563 0.785", "H -2.864 -2.821 0.469", "H 1.711 1.570 -4.611", "H 1.237 2.580 -3.544", "H 0.672 -2.175 2.949", "H 1.783 -1.684 3.938"], "saddle 2": ["O 0.534 -0.412 1.299", "Si 0.257 -1.121 -0.148", "O -1.274 -1.567 -0.545", "O 1.481 -1.924 -0.835", "Si 2.550 -1.861 -2.095", "O 0.105 -3.085 1.085", "O -2.153 0.768 -1.569", "P -0.665 1.093 -2.020", "O -0.450 2.554 -2.060", "O -0.420 0.364 -3.404", "O 0.274 0.320 -1.066", "O -2.726 1.937 1.005", "O -0.280 2.028 1.777", "O 0.652 -1.931 3.513", "O 0.861 3.558 0.102", "H 0.611 -0.928 2.142", "H -1.623 -2.379 -0.148", "H 3.578 -2.896 -1.846", "H 1.841 -2.145 -3.364", "H 3.181 -0.523 -2.161", "H 0.776 -3.710 0.768", "H -2.238 -0.173 -1.270", "H 0.644 4.494 0.240", "H -0.866 0.762 -4.172", "H -3.159 2.805 0.977", "H 0.293 -2.955 2.041", "H -2.679 1.639 0.074", "H 0.074 1.097 1.608", "H -1.269 2.019 1.498", "H -0.020 -1.782 4.198", "H 1.495 -2.017 3.986", "H 0.408 3.296 -0.738", "H 0.207 2.675 1.127"], "the products' complex": ["O 1.158 2.512 -0.465", "Si -0.207 1.656 -0.602", "O -0.775 1.302 0.884", "O -1.267 2.468 -1.489", "Si -2.145 2.680 -2.873", "O 0.967 0.542 2.688", "O -0.091 -2.262 -1.485", "P 0.926 -1.086 -1.423", "O 1.918 -1.161 -0.319", "O 1.677 -1.111 -2.806", "O 0.072 0.228 -1.409", "O -2.798 -0.314 0.966", "O 0.927 -1.953 2.101", "O 2.902 0.999 1.035", "O -1.346 -2.634 0.740", "H 1.897 2.125 0.062", "H -1.589 0.698 0.960", "H -1.585 3.832 -3.616", "H -2.066 1.453 -3.699", "H -3.548 2.952 -2.491", "H 1.827 0.788 2.199", "H -0.624 -2.444 -0.630", "H 1.411 -1.818 1.247", "H 0.233 0.889 2.080", "H -2.381 -1.209 0.939", "H 1.125 -1.025 -3.604", "H -3.312 -0.289 1.788", "H 1.451 -2.577 2.626", "H 0.921 -0.480 2.596", "H 3.848 1.107 1.219", "H 2.793 0.173 0.506", "H -0.602 -2.526 1.383", "H -1.719 -3.516 0.891"], "saddle 3": ["O 1.090 -0.215 -0.310", "Si 0.455 0.473 1.079", "O -0.846 -0.239 1.790", "O 0.770 2.047 1.352", "Si 0.324 3.537 0.793", "O 1.633 -0.217 2.116", "O -3.152 1.956 -1.500", "P -1.878 1.031 -1.479", "O -2.453 -0.422 -1.559", "O -1.182 1.410 -2.813", "O -1.007 1.247 -0.284", "O -0.323 -3.629 1.119", "O 1.343 1.287 -2.626", "O -0.577 -2.201 -1.208", "O 1.642 -2.729 2.367", "H 1.950 -0.642 -0.160", "H -1.705 -0.024 1.400", "H -1.101 3.821 1.075", "H 1.161 4.509 1.537", "H 0.603 3.676 -0.654", "H 1.753 0.209 2.978", "H -3.791 1.805 -0.781", "H -1.772 -1.167 -1.443", "H -0.143 1.406 -2.783", "H 1.655 -1.688 2.278", "H -0.441 -3.182 0.242", "H -0.231 -4.576 0.926", "H 1.383 0.774 -1.785", "H 1.724 2.155 -2.415", "H 0.144 -1.553 -1.023", "H -0.324 -2.664 -2.023", "H 0.825 -3.123 1.811", "H 2.468 -3.074 1.982"], "saddle 4": ["O 1.055 -0.324 -0.375", "Si 0.552 0.404 1.048", "O -0.726 -0.233 1.866", "O 0.965 1.962 1.283", "Si 0.525 3.472 0.776", "O 1.768 -0.341 2.002", "O -2.575 -0.376 -1.370", "P -1.935 1.046 -1.329", "O -1.308 1.402 -2.709", "O -3.234 1.925 -1.192", "O -0.962 1.238 -0.210", "O -0.343 -3.715 1.077", "O 1.219 1.145 -2.714", "O -0.749 -2.223 -1.190", "O 1.703 -2.859 2.220", "H 1.902 -0.790 -0.280", "H -1.600 0.040 1.553", "H -0.862 3.799 1.176", "H 1.452 4.408 1.458", "H 0.689 3.619 -0.688", "H 1.941 0.062 2.867", "H -1.914 -1.147 -1.323", "H -0.274 1.343 -2.753", "H -3.092 2.887 -1.240", "H 1.751 -1.819 2.142", "H -1.116 -3.598 1.653", "H -0.546 -3.210 0.249", "H 1.294 0.639 -1.871", "H 1.667 1.990 -2.548", "H -0.575 -2.692 -2.022", "H 0.013 -1.611 -1.050", "H 0.831 -3.211 1.720", "H 2.484 -3.232 1.774"], "intermediate 3": ["O 1.336 -0.369 -0.027", "Si 0.309 0.571 0.915", "O -1.034 -0.109 1.651", "O 0.527 2.199 0.918", "Si 0.156 3.485 -0.045", "O 1.257 0.320 2.390", "O 0.406 -0.551 -2.423", "P -0.979 -0.007 -1.925", "O -1.580 0.877 -3.030", "O -2.006 -1.164 -1.790", "O -0.766 0.723 -0.610", "O 0.517 -3.535 1.447", "O -1.816 -2.383 0.469", "O -0.194 2.660 -4.170", "O 1.522 -1.997 3.197", "H 2.113 -0.739 0.417", "H -0.923 -0.262 2.602", "H 0.737 3.317 -1.398", "H -1.310 3.672 -0.154", "H 0.756 4.680 0.593", "H 2.058 0.856 2.488", "H 1.022 -0.610 -1.629", "H -0.981 1.598 -3.478", "H -1.960 -1.709 -0.922", "H 1.424 -0.968 2.872", "H -0.316 -3.182 1.051", "H 1.132 -3.645 0.705", "H -1.677 -1.565 1.016", "H -2.641 -2.789 0.781", "H 0.365 2.287 -4.873", "H 0.426 3.072 -3.545", "H 1.026 -2.110 4.027", "H 1.094 -2.623 2.481"], "saddle 5": ["O 1.270 -0.265 0.365", "Si -0.014 0.688 0.876", "O -1.457 -0.006 1.361", "O 0.121 2.318 0.742", "Si -0.059 3.470 -0.425", "O 0.550 0.691 2.577", "O 0.938 -0.875 -2.116", "P -0.527 -0.319 -2.075", "O -0.819 0.403 -3.400", "O -1.555 -1.480 -2.061", "O -0.664 0.579 -0.856", "O 0.257 -3.283 1.908", "O -1.885 -2.437 0.304", "O 0.798 2.109 -4.326", "O 0.736 -1.464 3.678", "H 1.919 -0.528 1.035", "H -1.587 -0.032 2.322", "H 0.863 3.217 -1.558", "H -1.454 3.519 -0.920", "H 0.288 4.767 0.201", "H 1.278 1.294 2.792", "H 1.343 -0.775 -1.199", "H -0.131 1.099 -3.752", "H -1.716 -1.929 -1.151", "H 0.685 -0.433 3.181", "H -0.494 -3.052 1.314", "H 1.019 -3.403 1.320", "H -1.896 -1.560 0.770", "H -2.744 -2.854 0.476", "H 1.560 1.686 -4.758", "H 1.179 2.652 -3.615", "H 0.560 -2.189 2.972", "H 1.636 -1.607 4.018"]}, "run_times": ["search by a learned potential (OrbMol-v2) plus a model of solvation (33 atoms): 1,062 s on 32 vCPUs (AMD EPYC).", "convergence of saddles, with the descents to their ends, by B3LYP-D4 in C-PCM water, in PySCF, 5 runs (33 atoms): 1,048 to 1,482 s each on 16 vCPUs (AMD EPYC, Intel Xeon).", "relaxation of the lowest candidates by B3LYP-D4 in C-PCM water, in PySCF, 8 runs (33 atoms): 73 to 1,013 s each on 16 vCPUs (AMD EPYC, Intel Xeon).", "vibrations by B3LYP-D4 in C-PCM water, in PySCF, 11 runs (33 atoms): 921 to 1,382 s each on 32 vCPUs (AMD EPYC, Intel Xeon).", "def2-TZVPD single points in PySCF, in four functionals in SMD water, and in ωB97M-V also in C-PCM and a vacuum, 12 runs (33 atoms): 864 to 1,475 s each on 8 vCPUs (AMD EPYC, Intel Xeon).", "search by a learned potential (OrbMol-v2) plus a model of solvation, 4 runs (12 to 21 atoms): 74 to 1,065 s each on 16 vCPUs (AMD EPYC, Intel Xeon).", "relaxation of the lowest candidates by B3LYP-D4 in C-PCM water, in PySCF, 3 runs (3 to 12 atoms): 17 to 195 s each on 4 vCPUs (AMD EPYC).", "vibrations by B3LYP-D4 in C-PCM water, in PySCF, 3 runs (3 to 12 atoms): 7 to 177 s each on 4 vCPUs (AMD EPYC).", "relaxation of the lowest candidates by B3LYP-D4 in C-PCM water, in PySCF, 3 runs (17 to 21 atoms): 169 to 338 s each on 8 vCPUs (AMD EPYC).", "vibrations by B3LYP-D4 in C-PCM water, in PySCF, 3 runs (17 to 21 atoms): 258 to 357 s each on 16 vCPUs (AMD EPYC, Intel Xeon).", "def2-TZVPD single points in PySCF, in four functionals in SMD water, and in ωB97M-V also in C-PCM and a vacuum, 6 runs (3 to 21 atoms): 18 to 501 s each on 4 vCPUs (AMD EPYC, Intel Xeon).", "search by a learned potential (OrbMol-v2) plus a model of solvation, 2 runs (3 to 8 atoms): 10 to 161 s each on 4 vCPUs (AMD EPYC)."]}